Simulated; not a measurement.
{"title": "Selective deposition: binding and first reactions of GaCl₃ [gallium trichloride] on bare TiN(100)", "notation": "A star marks what is bound to the surface.", "series": [{"series": "Selective deposition: GaCl₃ [gallium trichloride] on each surface", "what_changes": "the surface"}, {"series": "Selective deposition: each precursor on bare TiN(100)", "what_changes": "the precursor"}], "method": {"slab": "The slab was cut from the bulk crystal, with 4 atomic layers. The lowest 2 are held at the bulk's places. For this record DFT relaxed all but the 52 held atoms of the slab's 104 (Ti₅₂N₅₂), in a periodic cell of 10.77 by 10.77 Å at 90° (1.16 nm²) that is 25 Å high.", "dft": "Plane-wave PAW DFT, with a cutoff of 510 eV (around which the plane waves fade out), a 3×3 mesh of k-points centred on Γ, Gaussian smearing of 0.2 eV and a dipole correction. Each gas is one molecule in a box, at the same cutoff. Structures were converged on r²SCAN+rVV10's own forces, to 0.03 eV/Å unless a doubt says otherwise, by our optimiser, in which a learned potential only chooses the next point. Each energy is then a single point with a search for lower electronic states, magnetic ones included. The values in optB88-vdW, rev-vdW-DF2 and RPBE are such single points on r²SCAN+rVV10's structures, and not those methods' own minima or saddles. RPBE has no dispersion term, so can put a state that dispersion binds, as it does a large adsorbed molecule, far too high.", "search_for_poses": "Poses of the whole molecule were proposed by the learned potential PET-MAD-S 1.6.0 and another learned potential, from 208 starts and by brief heating. DFT relaxed 6 of the lowest. The bound state is the lowest that stayed whole, of those and of the reactions' own starts, and a lower one may exist.", "search_for_reactions": "The sorts of reaction were chosen by rule, from the molecule's groups and the face's sites. Each was searched with the potential PET-MAD (PET-MAD-S 1.6, learned from r²SCAN without spin), with D3(BJ) added, from many docked starts at a few sites of each kind and from the lowest poses, by climbing from half-made bonds and by driving them. DFT followed the likeliest paths of the likeliest sorts, going by their tops and by how firmly their products are held. A product is its own path's, and a lower one may lie at another site. A saddle has a negative curvature in DFT, and was followed down on both sides. No barrier was searched for between the gas, the bound state and a path's own start. A lower path, or another reaction altogether, may exist.", "warnings": "The optimiser's points go through the program's interface for dynamics, which can warn of a trajectory's energy whenever the search jumps to an unrelated structure. A real change of electronic state at a given structure shows against its single point, and is then listed as a doubt.", "states": "All of these are r²SCAN+rVV10's, unless a key names another method. An atom's number is its place in the cell, and a bonded neighbour is any atom within about 1.3 times the sum of the covalent radii, which at a saddle can be a mere contact. Energies count from the surface before the step, with any arriving gas far away. An imaginary wavenumber is from DFT's curvature along a direction that the optimiser's model gave, so its size is a lower limit. Where a molecule has no bound empty level, its LUMO is a state of its box. A d band's centre is taken from 10 eV below the Fermi level to 5 eV above. The dipole is the whole cell's, and is positive where its positive end is on top. Lists of vibrations hold the other atoms still, and so can give a smaller imaginary one. Positions are those of the molecule and the atoms that hold it, with the vacuum along +z."}, "known_errors": ["This method's transition states missed our check against measurements: r²SCAN+rVV10 put 18 of 19, mostly of small molecules on silicon and metals, lower against the gas than experiments do, and was off by 0.38 eV on average (76% of their mean size, or 3.7 decades in a rate at 250 °C), and rev-vdW-DF2 by 0.30 eV (59%). A second check judged r²SCAN+rVV10's mean errors by pass marks that we fixed beforehand. Its measurements are mostly of small molecules, and its desorptions mostly of weakly bound ones, near 200 K. The 55 free-energy barriers to desorption from metals were 22% off, mostly too high, which passes, but is no better than guessing one value for all (rev-vdW-DF2 was 30% off, mostly too low, and misses). Without Au and Ag r²SCAN+rVV10's error is 32%, which would miss. The 31 on bare oxides and graphite were 18% off, which passes (rev-vdW-DF2 was 29% off, and misses). The 20 prefactors of desorption were 1.5 decades off, mostly too high, which only just passes, but is no better than guessing one value for all. The 16 free-energy barriers to a first reaction on metals were 26% off, mostly too low, which misses (rev-vdW-DF2 was 26% off, mostly too low, and misses). The 14 free-energy barriers to a layer's decomposition on metals were 51% off, mostly too high, which misses, and is no better than guessing one value for all (rev-vdW-DF2 was 50% off, and misses). The worst was four times too high, in a perfect layer that left its fragments no free site, and 3 more layers gave no value. The 10 chances that a precursor reacts at a collision were 4.2 decades off, too high in 8, which misses, and is no better than guessing one value for all (rev-vdW-DF2 was 4.0 decades off, too high in 8, and misses). About half of those references are our estimates from the dose that saturates a face, whereas the calculation is for its best site. The 12 chances that H₂ or CH₄ reacts at a collision with a metal were 1.6 decades off, too high in 12, which passes (rev-vdW-DF2 was 1.0 decades off, too high in 10, and passes). The 43 full layers' densities were 27% off, which misses. On metals the outcome was right for 42 of 43 molecules that react on heating, and 18 of 27 that leave whole, which misses. Another 5 of its slowest cases hadn't ended. No rate was checked for a precursor of Mo, Ru or Hf, on a native oxide, or for any precursor on a layer.", "In r²SCAN+rVV10, 39 bound states moved by 0.02 eV on average (1% of the binding), and by 0.2 eV at most. The tops of 34 fastest reactions moved by 0.11 eV (11% of the barrier): four were lower by 0.1 to 0.5 eV, and three were higher, the worst by 0.8 and 1.2 eV. Once a slower reaction's top fell by 0.5 eV, which made it the fastest. Both searches share their potentials and their rules for sites, so they can miss the same path.", "Outside the rates, energies are electronic ones, extrapolated to no smearing, with no zero-point, thermal or entropy terms and no spin–orbit coupling. They hold for this slab and coverage, and the slab's size wasn't varied for this case.", "The face is one ideal slab, without steps, defects or impurities other than any that its description names, and it carries one such molecule in each cell.", "These are calculated steps on ideal slabs, and no forecast of whether or where a film grows, even where the methods agree. A rule that we built on such steps called 22 of 50 published cases of selective deposition rightly (44%), where always saying “no selectivity” gets 25."], "doubts": ["Some of these results are doubtful; see the notes after them."], "binding": {"value": {"quantity": "adsorption energy, which is negative where it binds. With its sign turned it's the barrier to desorption, if none lies in the way of adsorption", "eV": {"r²SCAN+rVV10": -3.41, "optB88-vdW": -3.56, "rev-vdW-DF2": -3.25, "RPBE": -2.06}, "agreement": "The slab's 3 methods with dispersion agree on the sign, and span 0.31 eV, or 9% of r²SCAN+rVV10's value. RPBE, without dispersion, has the same sign as r²SCAN+rVV10."}, "relaxed_poses_above_the_lowest_in_r²SCAN+rVV10_eV": "0.00, 0.00, 0.15, 0.21, 0.73, 0.75. These are the relaxations' own energies, before any search for a lower magnetic state.", "held_by": "3 bonds between its Cl and the face's Ti", "shortest_distances_Å": {"its Cl to the face's Ti": 2.44}, "its_most_stretched_bond": "Ga–Cl, by 27%", "states": {"the surface alone": {"bonded_neighbours_Å": {"Ti79": "N66 2.00, N104 2.12, N101 2.12, N92 2.12, N102 2.12", "Ti82": "N69 2.00, N104 2.12, N95 2.12, N103 2.12, N94 2.12"}, "bader_charges_e": {"Ti79": 1.84, "Ti82": 1.84}, "work_function_eV": 2.79, "d_band_centres_from_the_fermi_level_eV": {"Ti79": 0.6, "Ti82": 0.6}, "dipole_e_Å": -0.14}, "the free molecule": {"bonded_neighbours_Å": {"Ga105": "Cl106 2.10, Cl107 2.10, Cl108 2.10", "Cl107": "Ga105 2.10", "Cl108": "Ga105 2.10"}, "bader_charges_e": {"Ga105": 1.61, "Cl107": -0.54, "Cl108": -0.54}, "homo_lumo_gap_eV": {"r²SCAN+rVV10": 5.66}}, "the bound molecule": {"bonded_neighbours_Å": {"Ti79": "N104 2.11, N101 2.12, N102 2.13, N92 2.14, N66 2.14, Cl108 2.44", "Ti82": "N104 2.11, N103 2.12, N95 2.13, N94 2.14, N69 2.14, Cl107 2.44", "Ga105": "Cl106 2.52, Cl107 2.67, Cl108 2.67", "Cl107": "Ti82 2.44, Ga105 2.67", "Cl108": "Ti79 2.44, Ga105 2.67"}, "bader_charges_e": {"Ti79": 1.94, "Ti82": 1.94, "Ga105": 0.69, "Cl107": -0.71, "Cl108": -0.71, "sum over the atoms from the gas": -1.44}, "work_function_eV": 4.24, "dipole_e_Å": -1.09}}, "vibrations": {"method": "r²SCAN+rVV10, harmonic, with imaginary wavenumbers written as negative", "moving_atoms": "Cl3Ga", "zero_point_energy_less_the_reactants_eV": -0.01, "wavenumbers_per_cm": [256, 210, 209, 175, 142, 140, 107, 107, 75, 71, 53, 51]}, "positions_Å": "N66 9.11 8.28 10.27; N69 9.94 4.15 10.27; Ti79 9.12 8.28 12.41; Ti82 9.94 4.15 12.40; Ti91 7.44 5.80 12.38; N92 11.21 8.70 12.33; N94 10.36 2.06 12.35; N95 12.03 4.56 12.32; N101 7.03 7.88 12.34; N102 8.70 10.37 12.35; N103 7.86 3.71 12.34; N104 9.53 6.21 12.34; Ga105 9.01 6.11 16.27; Cl106 6.99 5.71 14.83; Cl107 10.16 4.17 14.84; Cl108 9.32 8.34 14.84"}, "reactions": [{"sort": "scission of its Ga–Cl bond", "equation": "GaCl₃ → GaCl₂* + Cl*", "reacting_bonds": {"where_the_path's_search_began": "over one Ti atom", "bonds_to_break": ["Ga105–Cl107"], "pairs_that_the_search_drew_together": ["Ga105–Ti85", "Cl107–Ti85"]}, "outcome": "Three saddles were found on the path.", "doubts": ["Some of these results are doubtful; see the notes after them."], "values": [{"quantity": "barrier, from the bound molecule to the highest saddle", "eV": {"r²SCAN+rVV10": 0.36, "optB88-vdW": 0.5, "rev-vdW-DF2": 0.45, "RPBE": 0.67}, "agreement": "The slab's 3 methods with dispersion span 0.14 eV, or 39% of r²SCAN+rVV10's value."}, {"quantity": "energy of the highest saddle, from the reactants apart", "eV": {"r²SCAN+rVV10": -3.05, "optB88-vdW": -3.06, "rev-vdW-DF2": -2.8, "RPBE": -1.4}, "agreement": "The slab's 3 methods with dispersion agree on the sign, and span 0.26 eV, or 9% of r²SCAN+rVV10's value. RPBE, without dispersion, has the same sign as r²SCAN+rVV10."}, {"quantity": "reaction energy with all the products on the surface, from the reactants apart", "eV": {"r²SCAN+rVV10": -3.52, "optB88-vdW": -3.54, "rev-vdW-DF2": -3.26, "RPBE": -1.98}, "agreement": "The slab's 3 methods with dispersion agree on the sign, and span 0.28 eV, or 8% of r²SCAN+rVV10's value. RPBE, without dispersion, has the same sign as r²SCAN+rVV10."}], "states": [{"state": "the path's start", "is": "a minimum", "energy_eV": -3.26, "lengths_Å": {"Ga105–Cl107": 2.54, "Ga105–Ti85": 3.54, "Cl107–Ti85": 2.45}, "bonded_neighbours_Å": {"Ti85": "N98 2.11, N93 2.13, N99 2.13, N97 2.13, N72 2.14, Cl107 2.45", "Ga105": "N98 2.45, Cl107 2.54, Cl108 2.65, Cl106 2.65", "Cl107": "Ti85 2.45, Ga105 2.54"}, "bader_charges_e": {"Ti85": 1.94, "Ga105": 0.69, "Cl107": -0.67, "sum over the atoms from the gas": -1.36}, "work_function_eV": 4.38, "dipole_e_Å": -1.19, "other_bonds_since_the_reactants": "Ti89–Cl106, Ti90–Cl108 and N98–Ga105 formed, and Ga105–Cl106 and Ga105–Cl108 parted"}, {"state": "saddle 1", "is": "a saddle", "energy_eV": -3.18, "lengths_Å": {"Ga105–Cl107": 3.19, "Ga105–Ti85": 3.72, "Cl107–Ti85": 2.35}, "imaginary_wavenumber_per_cm": 57, "bonded_neighbours_Å": {"Ti85": "N93 2.12, N98 2.13, N99 2.13, N97 2.14, N72 2.19, Cl107 2.35", "Ga105": "N98 2.43, Cl106 2.52, Cl108 2.52", "Cl107": "Ti85 2.35"}, "bader_charges_e": {"Ti85": 1.96, "Ga105": 0.68, "Cl107": -0.67, "sum over the atoms from the gas": -1.34}, "work_function_eV": 4.34, "dipole_e_Å": -1.16, "other_bonds_since_the_reactants": "Ti89–Cl106, Ti90–Cl108 and N98–Ga105 formed, and Ga105–Cl106 and Ga105–Cl108 parted"}, {"state": "intermediate 1", "is": "a minimum", "energy_eV": -3.2, "lengths_Å": {"Ga105–Cl107": 3.68, "Ga105–Ti85": 3.91, "Cl107–Ti85": 2.34}, "other_bonds_since_the_reactants": "Ti81–Ga105, Ti89–Cl106 and Ti90–Cl108 formed"}, {"state": "saddle 2", "is": "a saddle", "energy_eV": -3.05, "lengths_Å": {"Ga105–Cl107": 4.33, "Ga105–Ti85": 4.01, "Cl107–Ti85": 2.53}, "imaginary_wavenumber_per_cm": 70, "bonded_neighbours_Å": {"Ti85": "N93 2.11, N72 2.13, N97 2.13, N99 2.14, N98 2.15, Cl107 2.53", "Ga105": "Cl106 2.39, Cl108 2.39, Ti81 2.63", "Cl107": "Ti85 2.53, Ti84 2.86"}, "bader_charges_e": {"Ti85": 1.92, "Ga105": 0.66, "Cl107": -0.7, "sum over the atoms from the gas": -1.39}, "work_function_eV": 4.3, "dipole_e_Å": -1.13, "other_bonds_since_the_reactants": "Ti81–Ga105, Ti84–Cl107, Ti89–Cl106 and Ti90–Cl108 formed"}, {"state": "intermediate 2", "is": "a minimum", "energy_eV": -3.53, "lengths_Å": {"Ga105–Cl107": 5.77, "Ga105–Ti85": 4.06, "Cl107–Ti85": 3.93}, "bonded_neighbours_Å": {"Ti85": "N72 2.00, N93 2.10, N97 2.11, N99 2.12, N98 2.13", "Ga105": "Cl106 2.37, Cl108 2.38, Ti81 2.65", "Cl107": "Ti84 2.32"}, "bader_charges_e": {"Ti85": 1.87, "Ga105": 0.65, "Cl107": -0.67, "sum over the atoms from the gas": -1.38}, "work_function_eV": 4.35, "dipole_e_Å": -1.17, "other_bonds_since_the_reactants": "Ti81–Ga105, Ti84–Cl107, Ti89–Cl106 and Ti90–Cl108 formed"}, {"state": "saddle 3", "is": "a saddle", "energy_eV": -3.2, "lengths_Å": {"Ga105–Cl107": 5.23, "Ga105–Ti85": 4.09, "Cl107–Ti85": 4.1}, "imaginary_wavenumber_per_cm": 56, "bonded_neighbours_Å": {"Ti85": "N72 2.00, N93 2.07, N97 2.11, N98 2.12, N99 2.12", "Ga105": "Cl106 2.37, Cl108 2.39, Ti81 2.65", "Cl107": "Ti84 2.67, Ti80 2.68"}, "bader_charges_e": {"Ti85": 1.88, "Ga105": 0.65, "Cl107": -0.72, "sum over the atoms from the gas": -1.43}, "work_function_eV": 4.35, "dipole_e_Å": -1.17, "other_bonds_since_the_reactants": "Ti80–Cl107, Ti81–Ga105, Ti84–Cl107, Ti89–Cl106 and Ti90–Cl108 formed"}, {"state": "the path's end", "is": "a minimum", "energy_eV": -3.52, "lengths_Å": {"Ga105–Cl107": 3.8, "Ga105–Ti85": 4.13, "Cl107–Ti85": 4.89}, "bonded_neighbours_Å": {"Ti85": "N72 2.00, N93 2.10, N98 2.11, N99 2.11, N97 2.12", "Ga105": "Cl106 2.39, Cl108 2.42, Ti81 2.66", "Cl107": "Ti80 2.32"}, "bader_charges_e": {"Ti85": 1.87, "Ga105": 0.67, "Cl107": -0.68, "sum over the atoms from the gas": -1.38}, "work_function_eV": 4.33, "dipole_e_Å": -1.16, "other_bonds_since_the_reactants": "Ti80–Cl107, Ti81–Ga105, Ti89–Cl106 and Ti90–Cl108 formed"}], "vibrations_at_its_top": {"method": "r²SCAN+rVV10, harmonic, with imaginary wavenumbers written as negative", "moving_atoms": "Cl3Ga", "zero_point_energy_less_the_reactants_eV": -0.0, "wavenumbers_per_cm": [258, 250, 223, 169, 157, 149, 111, 104, 90, 74, 72, -40]}, "positions_Å": {"saddle 2": "N72 4.15 0.83 10.28; Ti81 8.35 1.67 12.27; Ti84 2.50 -1.62 12.33; Ti85 4.09 0.79 12.41; Ti89 6.62 -0.86 12.36; Ti90 5.77 3.31 12.38; N93 2.01 0.44 12.22; N97 4.58 -1.28 12.27; N98 6.20 1.23 12.39; N99 3.70 2.89 12.36; Ga105 7.33 1.43 14.69; Cl106 6.62 -0.84 14.90; Cl107 3.30 -0.13 14.63; Cl108 5.63 3.10 14.93", "the path's end": "N72 4.14 0.83 10.25; Ti80 0.02 -0.01 12.49; Ti81 8.34 1.67 12.27; Ti85 4.14 0.83 12.24; Ti89 6.61 -0.85 12.36; Ti90 5.79 3.33 12.36; N93 2.08 0.42 12.33; N97 4.54 -1.25 12.34; N98 6.21 1.24 12.35; N99 3.71 2.90 12.34; Ga105 7.37 1.45 14.74; Cl106 6.36 -0.71 14.92; Cl107 10.85 -0.07 14.81; Cl108 5.60 3.09 14.91"}, "notes_on_the_results": {"doubts": ["At the path's start Ga105–Cl107 parted already. No saddle was located for that, and one may lie higher.", "By the path's start, Ti89–Cl106, Ti90–Cl108 and N98–Ga105 formed, and Ga105–Cl106 and Ga105–Cl108 parted too. The energies include that.", "At saddle 3 none of the step's own bonds is clearly forming or breaking: each is either well beyond a bond's length or little changed by the unstable mode, in which Cl107 moves most. So it's either a very loose saddle or that of another motion on the way, such as a group's turning. Values that rest on it are this path's, and a better path may lie lower."]}}], "rates": {"about": "Rates are by transition-state theory, from each named method's energies on r²SCAN+rVV10's structures, with a value for each temperature. The spread is the range of the methods' logarithms. rev-vdW-DF2 and optB88-vdW are close kin, so their agreement shows little. Gases are ideal, with their translation, rigid rotation, symmetry number and spin. Calculated vibrations are r²SCAN+rVV10's harmonic ones, of the whole molecule and of the surface's light atoms that it engages. A small imaginary one counts as real, and any under 50 cm⁻¹ is raised to that. Every site is taken to cover 0.2 nm², to match the calculated one, to ignore its neighbours and to trap each molecule that strikes it while it's empty. Desorption follows from that by detailed balance. “At once” marks a constant over kT/h, about 10¹³ s⁻¹, where this theory fails and no spread is given. A reaction's rate is how fast an unreacted site is converted for good, if that were its only reaction. A product can fall back until its by-product leaves, or until a further step uses it up, which is assumed to take a second. Only the time that a site spends unreacted is counted, so a rate can exceed that step's. The rate includes the wait for a molecule, so it can't exceed the collisions, and methods that all reach that limit may still differ on the barrier. Tunnelling, other conformers and a weakly bound molecule's free gliding are left out, so the spread isn't the whole error. These are single steps on an ideal face, and not rates of growth.", "celsius": [150, 250, 350, 450], "gas_pressure_Pa": 10, "log10_collisions_with_a_site_per_second": [4.3, 4.2, 4.2, 4.2], "the_whole_molecule": {"vibrations": "calculated", "entropy_of_adsorption_J_per_mol_K_at_250_C_and_1_bar": -156, "desorption": {"log10_prefactor_per_second_at_250_C": 16.2, "arrhenius_activation_energy_eV_at_250_C": {"r²SCAN+rVV10": 3.31, "rev-vdW-DF2": 3.15, "optB88-vdW": 3.45}, "log10_rate_constant_per_second": {"r²SCAN+rVV10": [-23.3, -15.7, -10.6, -7.0], "rev-vdW-DF2": [-21.4, -14.2, -9.3, -5.8], "optB88-vdW": [-25.0, -17.1, -11.8, -8.0], "spread": [3.6, 2.9, 2.5, 2.2]}}, "log10_share_of_sites_taken_if_it_did_not_react": {"r²SCAN+rVV10": [0.0, 0.0, 0.0, 0.0], "rev-vdW-DF2": [0.0, 0.0, 0.0, 0.0], "optB88-vdW": [0.0, 0.0, 0.0, 0.0], "spread": [0.0, 0.0, 0.0, 0.0]}}, "reactions": [{"equation": "GaCl₃ → GaCl₂* + Cl*", "note": "By r²SCAN+rVV10 at 150 °C its product mostly falls back, so its rate rests on the assumed further step, and would be higher if that is quicker, as when its parts move apart on the metal or one of them desorbs.", "vibrations": "calculated", "over_its_transition_state_from_the_bound_molecule": {"log10_prefactor_per_second_at_250_C": 11.8, "arrhenius_activation_energy_eV_at_250_C": {"r²SCAN+rVV10": 0.36, "rev-vdW-DF2": 0.45, "optB88-vdW": 0.5}, "log10_rate_constant_per_second": {"r²SCAN+rVV10": [7.5, 8.3, 8.9, 9.3], "rev-vdW-DF2": [6.4, 7.4, 8.1, 8.6], "optB88-vdW": [5.9, 7.0, 7.8, 8.3], "spread": [1.6, 1.3, 1.1, 1.0]}}, "log10_reverse_rate_constant_per_second": {"r²SCAN+rVV10": [6.5, 7.6, 8.3, 8.8], "rev-vdW-DF2": [6.6, 7.6, 8.4, 8.9], "optB88-vdW": [6.4, 7.5, 8.2, 8.8], "spread": [0.2, 0.1, 0.2, 0.1]}, "log10_rate_of_first_reaching_its_product_per_site_per_second": {"r²SCAN+rVV10": [4.3, 4.2, 4.2, 4.2], "rev-vdW-DF2": [4.3, 4.2, 4.2, 4.2], "optB88-vdW": [4.3, 4.2, 4.2, 4.2], "spread": [0.0, 0.0, 0.0, 0.0]}, "log10_rate_per_site_per_second": {"r²SCAN+rVV10": [1.0, 0.8, 0.6, 0.5], "rev-vdW-DF2": [-0.2, -0.2, -0.2, -0.2], "optB88-vdW": [-0.5, -0.5, -0.5, -0.4], "spread": [1.5, 1.3, 1.1, 0.9]}}]}, "notes_on_the_results": {"doubts": ["The bound molecule has a bond far longer than in the gas (Ga–Cl, by 27%), so it's only loosely called whole."]}, "run_times": ["placing of the adsorbate's starts, by geometry alone: 3 s on 4 vCPUs (AMD EPYC).", "relaxations with a learned potential, and not DFT, 2 runs (108 atoms): 1 to 16 s each on one shared H100.", "anneals by molecular dynamics, and relaxations with a learned potential, and not DFT, 3 runs (108 atoms): 38 to 77 s each on one shared H100.", "search for poses with the learned potential PET-MAD-S 1.6.0 and D3 (108 atoms): 694 s on 16 vCPUs (AMD EPYC).", "r²SCAN+rVV10 relaxation, with the learned potential PET-MAD choosing the steps, 8 runs (104 to 108 atoms): 114 to 665 s each on 16 vCPUs (AMD EPYC, Intel Xeon).", "r²SCAN+rVV10 single point, with a search for lower electronic states, 13 runs (104 to 108 atoms): 557 to 1,869 s each on 16 vCPUs (AMD EPYC, Intel Xeon).", "r²SCAN+rVV10 relaxation of a molecule in the DFT code, with the learned potential PET-MAD choosing the steps (4 atoms): 17 s on 8 vCPUs (AMD EPYC).", "r²SCAN+rVV10 single point of a molecule in the DFT code, with a search for lower electronic states (4 atoms): 129 s on 8 vCPUs (Intel Xeon).", "search for the step's paths with the learned potential PET-MAD and D3(BJ) (108 atoms): 1,528 s on 16 vCPUs (Intel Xeon).", "r²SCAN+rVV10 search for saddles and their ends in the DFT code, with the learned potential PET-MAD choosing the steps, 2 runs (108 atoms): 1,379 to 3,937 s each on 32 vCPUs (AMD EPYC).", "rev-vdW-DF2 single point of a molecule in the DFT code, with a search for lower electronic states (4 atoms): 14 s on 8 vCPUs (Intel Xeon).", "optB88-vdW single point of a molecule in the DFT code, with a search for lower electronic states (4 atoms): 78 s on 8 vCPUs (Intel Xeon).", "RPBE single point of a molecule in the DFT code, with a search for lower electronic states (4 atoms): 53 s on 8 vCPUs (Intel Xeon).", "rev-vdW-DF2 single point, with a search for lower electronic states, 2 runs (104 to 108 atoms): 275 to 510 s each on 16 vCPUs (AMD EPYC).", "optB88-vdW single point, with a search for lower electronic states, 2 runs (104 to 108 atoms): 279 to 364 s each on 16 vCPUs (AMD EPYC).", "RPBE single point, with a search for lower electronic states, 2 runs (104 to 108 atoms): 369 to 505 s each on 16 vCPUs (AMD EPYC).", "rev-vdW-DF2 single points on 3 structures in the DFT code, with a search for lower electronic states (108 atoms): 1,052 s on 16 vCPUs (AMD EPYC).", "optB88-vdW single points on 3 structures in the DFT code, with a search for lower electronic states (108 atoms): 1,013 s on 16 vCPUs (AMD EPYC).", "RPBE single points on 3 structures in the DFT code, with a search for lower electronic states (108 atoms): 1,048 s on 16 vCPUs (AMD EPYC).", "rev-vdW-DF2 single points on 6 structures in the DFT code, with a search for lower electronic states (108 atoms): 1,776 s on 16 vCPUs (AMD EPYC).", "optB88-vdW single points on 6 structures in the DFT code, with a search for lower electronic states (108 atoms): 8,085 s on 16 vCPUs (Intel Xeon).", "RPBE single points on 6 structures in the DFT code, with a search for lower electronic states (108 atoms): 4,725 s on 16 vCPUs (Intel Xeon).", "r²SCAN+rVV10 force constants by finite differences in the DFT code, 3 runs (108 atoms): 958 to 1,872 s each on 16 vCPUs (AMD EPYC, Intel Xeon).", "r²SCAN+rVV10 force constants by finite differences in the DFT code (4 atoms): 145 s on 8 vCPUs (Intel Xeon)."]}